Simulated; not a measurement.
{"reaction": "HfCl3(NHEt) → HfHCl3 + HN=CHMe", "what": "β-Hydride elimination from NHEt in trichloro(ethylamido)hafnium, in the gas", "ligands": {"NHEt": "ethylamido"}, "about": "Each species is calculated as one uncharged molecule in vacuum, in its lowest form found, whatever its form in a real solid, liquid or vapour. Molecules are chosen to fill series, and some have never been made.", "series": ["β-Hydride elimination from NHEt in MCl3(NHEt), in the gas", "β-Hydride elimination from X in HfCl3X, in the gas"], "method": {"program": "The DFT code, in Gaussian basis sets, with all electrons and scalar relativity (X2C).", "structures": "Shapes, conformers and spins were searched with the learned potential OrbMol-v2. The lowest few of each spin were then relaxed in PBE0-D3(BJ), which also gave the harmonic vibrations. That used x2c-TZVPPall on C and H, and the energies' basis on other atoms.", "energies": "Single points on those structures, each with a search for lower electronic states, in x2c-TZVPPall (quadruple zeta from K on) with added diffuse functions, and with no counterpoise correction. Open shells are unrestricted, and so is a singlet where that lowers it. Each species has the spin that is lowest in ωB97M-V, which is the main method. ωB97M(2) is a double hybrid.", "CCSD(T)": "On restricted Hartree–Fock orbitals, in x2c-TZVPPall, plus MP2's change on going to x2c-QZVPPall with added diffuse functions. Hf to Hg instead have cc-pwCVTZ-PP and cc-pwCVQZ-PP, with core potentials. The valence is correlated, with any shells just under it, and the rest is frozen. It isn't extrapolated to a complete basis.", "thermal_terms": "An ideal gas at 1 bar, of rigid rotors with PBE0-D3(BJ)'s unscaled harmonic vibrations. The entropy of modes under about 100 cm⁻¹ is damped by Grimme's formula. Only one conformer counts, so entropies and free energies of floppy molecules are rough. All the methods share these terms, and the spin–orbit shift.", "charges_and_bond_orders": "Intrinsic charges and spin populations come from the DFT code's own form of intrinsic atomic orbitals, and bond orders are Wiberg–Mayer indices in similar orbitals.", "spin_orbit_coupling": "Its shift is that of self-consistent two-component PBE0, in a triple-zeta basis with spin–orbit core potentials on heavy atoms. A light degenerate radical has its first-order lowering instead, and a free F, Cl or Br atom has its hydride's shift plus that lowering (an atom's from the DFT code's built-in PBE atom)."}, "check_against_measurements": "This kind of step is unchecked, as the check had no such case. On 16 measured enthalpies of reductive elimination (of H2, CH4, SiH4 or a halogen, mostly from groups 13 and 14), ωB97M-V is off by a mean of 11 kJ/mol (3.7%), and passes the marks that were set beforehand.", "check_of_the_search": "Of 139 random reactions that were searched again, with 2.5 times the effort and other random starts, 0 of 263 species and 2 of 32 saddles came out over 4 kJ/mol lower. The largest fall in a barrier was 41 kJ/mol (13%). The reaction enthalpies moved by a mean of 0.1 kJ/mol (0.04%). That leaves out 1 whose repeat hadn't ended.", "products_less_reactants": {"enthalpy_at_298_K_kJ_per_mol": {"ωB97M-V": 215.9, "PBE0-D3(BJ)": 228.8, "r²SCAN-D4": 226.1, "ωB97M(2)": 223.6, "CCSD(T)": 222.8}, "agreement": "The 5 values agree on its sign. They span 13 kJ/mol, or 6% of ωB97M-V's.", "its_parts_kJ_per_mol": {"ωB97M-V electronic energy": 234.3, "spin–orbit shift": -0.1, "PBE0-D3(BJ) zero-point energy": -18.5, "heating to 298 K": 0.2}, "PBE0-D3(BJ)_entropy_at_298_K_J_per_mol_K": 157, "ωB97M-V_Gibbs_energy_at_1_bar_kJ_per_mol": {"298 K": 169, "500 K": 135, "700 K": 101}, "D3(BJ)_dispersion's_part_of_PBE0's_value_kJ_per_mol": 12.5}, "barrier": {"path": "One step, in the reactant's spin, in which a hydrogen moves from the ligand's β carbon to the centre, through a four-membered ring. No other mechanism was searched, and one may be faster.", "search": "It's the lowest found in 16 tries with the learned potential OrbMol-v2, refined in PBE0-D3(BJ). Only the potential's own saddle, which lies close by, was followed downhill to both sides.", "check_against_measurements": "This reaction counts as unchecked, as the check had too few cases like it. A check on 9 measured activation energies (of β-hydride elimination from alkyls of B, Al and Ga, and of the decay of SiH4, Si2H6 and GeH4) missed its marks, as only 5 gave a saddle in PBE0. With ωB97M-V added for such saddles, 9 of the same cases give one, and ωB97M-V is off by a mean of 10 kJ/mol (6.3%), and most on Si2H6, whose saddle lies under its products. Its changes between like molecules are 83% off, and too few are clear for a verdict.", "notes": ["In enthalpy the saddle lies below the separate products, so parting those takes more than this barrier."], "from_the_separate_reactants_to_the_saddle_without_tunnelling": {"enthalpy_at_298_K_kJ_per_mol": {"ωB97M-V": 162.7, "PBE0-D3(BJ)": 166.7, "r²SCAN-D4": 161.4, "ωB97M(2)": 166.1, "CCSD(T)": 169.3}, "agreement": "The 5 values agree on its sign. They span 8 kJ/mol, or 5% of ωB97M-V's.", "its_parts_kJ_per_mol": {"ωB97M-V electronic energy": 176.5, "spin–orbit shift": 0.1, "PBE0-D3(BJ) zero-point energy": -12.0, "heating to 298 K": -2.0}, "PBE0-D3(BJ)_entropy_at_298_K_J_per_mol_K": -16, "ωB97M-V_Gibbs_energy_at_1_bar_kJ_per_mol": {"298 K": 167, "500 K": 169, "700 K": 171}, "D3(BJ)_dispersion's_part_of_PBE0's_value_kJ_per_mol": -1.0}, "saddle_in_PBE0-D3(BJ)": {"imaginary_wavenumber_cm⁻¹": 170, "breaking": [{"bond": "C–H", "length_Å": 1.959, "order": 0.18}, {"bond": "Hf–N", "length_Å": 2.252, "order": 0.47}], "forming": [{"bond": "Hf–H", "length_Å": 1.871, "order": 0.63}], "moving_hydrogen's_intrinsic_charge_e": -0.25, "centre's_intrinsic_charge_e": 1.2, "atoms_Å": "Hf 0.000 0.000 0.000; Cl -0.399 0.864 -2.138; Cl -0.185 1.891 1.338; Cl 2.063 -1.064 -0.391; C -1.984 -3.095 1.241; C -1.434 -1.741 1.503; N -0.179 -1.457 1.708; H -1.234 -3.762 0.816; H -2.846 -3.042 0.577; H -2.326 -3.511 2.194; H -1.636 -0.876 -0.243; H -2.158 -0.977 1.780; H 0.431 -2.256 1.551"}}, "rates": {"method": "Transition-state theory for this one path, with no tunnelling or recrossing. It's capped where the step or its reverse would outrun the collisions of hard spheres 5 Å across. It's the forward rate alone, in the high-pressure limit, so a small molecule at a reactor's pressure can be far slower, and a surface far faster. The rates aren't checked against measurements, and an error of 10 kJ/mol changes one 8-fold at 300 °C. The methods share their entropies, whose error can be tenfold too, and isn't in the spread.", "200 °C": {"log10_of_the_rate_per_s": {"ωB97M-V": -5.7, "PBE0-D3(BJ)": -7.0, "r²SCAN-D4": -6.7, "ωB97M(2)": -6.5, "CCSD(T)": -6.4}, "spread_across_methods_in_powers_of_ten": 1.4, "in_ωB97M-V": {"set_by": "the saddle", "ΔH_kJ_per_mol": 162, "log10_of_the_prefactor_of_exp(−ΔH/RT)_per_s": 12.2}}, "300 °C": {"log10_of_the_rate_per_s": {"ωB97M-V": -2.4, "PBE0-D3(BJ)": -2.8, "r²SCAN-D4": -2.3, "ωB97M(2)": -2.7, "CCSD(T)": -3.0}, "spread_across_methods_in_powers_of_ten": 0.7, "in_ωB97M-V": {"set_by": "the saddle", "ΔH_kJ_per_mol": 162, "log10_of_the_prefactor_of_exp(−ΔH/RT)_per_s": 12.3}}, "400 °C": {"log10_of_the_rate_per_s": {"ωB97M-V": -0.1, "PBE0-D3(BJ)": -0.4, "r²SCAN-D4": 0.0, "ωB97M(2)": -0.4, "CCSD(T)": -0.6}, "spread_across_methods_in_powers_of_ten": 0.6, "in_ωB97M-V": {"set_by": "the saddle", "ΔH_kJ_per_mol": 161, "log10_of_the_prefactor_of_exp(−ΔH/RT)_per_s": 12.4}}}, "species": [{"species": "HfCl3(NHEt)", "name": "trichloro(ethylamido)hafnium", "formula": "C2H6Cl3HfN", "spin": "singlet", "starts_relaxed": {"by the learned potential": 24, "by DFT, until clearly higher": 2}, "in_PBE0-D3(BJ)": {"bonds_to_the_centre": [{"ligand": "Cl", "count": 2, "distances_Å": {"Hf–Cl": 2.331}, "bond_order": 0.99, "relaxed_force_constant_N_per_m": 237, "ligand's_intrinsic_charge_e": -0.36}, {"ligand": "Cl", "count": 1, "distances_Å": {"Hf–Cl": 2.32}, "bond_order": 1.05, "relaxed_force_constant_N_per_m": 246, "ligand's_intrinsic_charge_e": -0.34}, {"ligand": "NHEt", "count": 1, "distances_Å": {"Hf–N": 1.971}, "bond_order": 1.15, "relaxed_force_constant_N_per_m": 380, "ligand's_intrinsic_charge_e": -0.22}], "angles_degrees": {"Cl–Hf–Cl": [109, 113], "Cl–Hf–N": [106, 107]}, "centre's_charge_e": {"intrinsic": 1.28, "Bader": 2.43}, "dipole_moment_D": 3.13, "highest_filled_level_eV": -7.69, "orbital_gap_eV": 6.18, "zero_point_energy_kJ_per_mol": 224.5, "entropy_at_298_K_J_per_mol_K": 456, "strongest_harmonic_infrared_bands_[cm⁻¹,km/mol]": [[378, 73], [387, 84], [514, 84], [633, 60], [1127, 64]], "atoms_Å": "Hf 0.000 0.000 0.000; Cl -0.940 -0.402 -2.095; Cl -0.716 2.081 0.768; Cl 2.307 -0.248 0.034; C -2.654 -2.909 0.931; C -2.173 -1.555 1.412; N -0.742 -1.361 1.217; H -2.443 -3.036 -0.133; H -3.729 -3.017 1.087; H -2.152 -3.713 1.475; H -2.705 -0.766 0.867; H -2.427 -1.408 2.467; H -0.188 -2.029 1.738"}}, {"species": "HfHCl3", "name": "trichlorohydridohafnium", "formula": "HCl3Hf", "spin": "singlet", "starts_relaxed": {"by the learned potential": 16, "by DFT, until clearly higher": 3}, "in_PBE0-D3(BJ)": {"bonds_to_the_centre": [{"ligand": "H", "count": 1, "distances_Å": {"Hf–H": 1.811}, "bond_order": 0.86, "relaxed_force_constant_N_per_m": 187, "ligand's_intrinsic_charge_e": -0.29}, {"ligand": "Cl", "count": 3, "distances_Å": {"Hf–Cl": 2.302}, "bond_order": 1.09, "relaxed_force_constant_N_per_m": 259, "ligand's_intrinsic_charge_e": -0.31}], "angles_degrees": {"Cl–Hf–Cl": [113], "Cl–Hf–H": [105]}, "centre's_charge_e": {"intrinsic": 1.22, "Bader": 2.36}, "dipole_moment_D": 0.23, "highest_filled_level_eV": -9.23, "orbital_gap_eV": 7.09, "zero_point_energy_kJ_per_mol": 25.6, "entropy_at_298_K_J_per_mol_K": 350, "strongest_harmonic_infrared_bands_[cm⁻¹,km/mol]": [[384, 103], [529, 183], [1800, 208]], "atoms_Å": "Hf 0.000 0.000 0.000; H 1.319 -0.988 -0.750; Cl 0.841 2.140 0.123; Cl -0.373 -0.956 2.061; Cl -1.790 -0.197 -1.434"}}, {"species": "HN=CHMe", "name": "ethanimine", "formula": "C2H5N", "smiles": "CC=N", "spin": "singlet"}], "run_times": ["search over shapes, conformers and spins, with the learned potential OrbMol-v2, 3 runs (5 to 13 atoms): 17 to 55 s each on 4 vCPUs (AMD EPYC).", "PBE0-D3(BJ) relaxations and vibrations, in the DFT code (13 atoms): 202 s on 8 vCPUs (AMD EPYC).", "single points in four functionals, with PBE0's charges and bond orders, in the DFT code, 2 runs (13 atoms): 95 to 160 s each on 8 vCPUs (AMD EPYC).", "PBE0-D3(BJ) relaxations and vibrations, in the DFT code, 2 runs (5 to 8 atoms): 80 to 387 s each on 4 vCPUs (AMD EPYC).", "single points in four functionals, with PBE0's charges and bond orders, in the DFT code, 2 runs (5 to 8 atoms): 29 to 98 s each on 4 vCPUs (AMD EPYC).", "PBE0 single points without and with spin–orbit coupling, in the DFT code, 2 runs (13 atoms): 9 to 20 s each on 8 vCPUs (AMD EPYC).", "CCSD(T) in a triple-zeta basis, and MP2 in a quadruple-zeta one, in the DFT code, 3 runs (5 to 13 atoms): 28 to 381 s each on 16 vCPUs (AMD EPYC).", "PBE0 single points without and with spin–orbit coupling, in the DFT code, 2 runs (5 to 8 atoms): 8 to 10 s each on 4 vCPUs (AMD EPYC).", "CCSD(T) in a triple-zeta basis, and MP2 in a quadruple-zeta one, in the DFT code (8 atoms): 14 s on 8 vCPUs (AMD EPYC).", "search for the saddle point, with the learned potential OrbMol-v2 (13 atoms): 153 s on 4 vCPUs (AMD EPYC).", "PBE0-D3(BJ) saddle search and vibrations, in the DFT code (13 atoms): 252 s on 8 vCPUs (AMD EPYC)."]}